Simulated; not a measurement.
{"step": "SiHCl2* → SiHCl* + Cl*", "face": "TaSi₂(10-12)", "about": "Part of a network of reactions for the thermal atomic layer deposition of TaSi2 on itself. The slab was cut from the crystal at rev-vdW-DF2's lattice (a = 4.800, c = 6.586 Å), and is 7.6 Å thick, with its lowest 52% of atoms held and Si outermost. In rev-vdW-DF2 it had the lowest surface energy of 24 endings of 6 low-index faces that aren't polar, each in its smallest cell, at chemical potentials midway between those of the film's equilibria with its two neighbouring solids. In rev-vdW-DF2's tests of this slab with Cl, CO and an adatom, a finer k-mesh than the energies' moved an energy of adsorption by up to 0.009 eV (0.6%), a wider cell (where the site was the same) by 0.01 eV (0.7%), and more held layers by 0.06 eV (3.8%), where the percentages are of those energies' mean size.", "method": "Plane-wave PAW DFT in our DFT code. rev-vdW-DF2 made the structures and vibrations, from starts that learned potentials proposed, and r²SCAN+rVV10, optB88-vdW and RPBE are single points on those structures. optB88-vdW is close kin to rev-vdW-DF2, so their agreement shows little, and RPBE has no dispersion, so it binds large fragments too weakly. A star marks what is adsorbed. Each fragment is alone in its cell on a clean face, where a film that grows is crowded and rough. Energies are electronic, with no zero-point energy unless they say so. The slab is Ta27Si60, with its lowest 45 atoms held, in a cell of 1.53 nm² by 25 Å, with a dipole correction. Its k-mesh is 2×2 shifted for structures and 3×3 shifted for energies, which are extrapolated from a Gaussian smearing of 0.2 eV. Each energy had a search for lower electronic states. rev-vdW-DF2's also tested for a magnet, and the other methods have spin only where it found one. Wavenumbers are with the slab held still, so by the reduced mass the stretch of a bond to one of its atoms is too low, by up to about half where that atom is much the lighter. Reactants and products are each at their lowest found, and apart, from runs that aren't among those timed here. Atoms count as bonded within 1.22 times the sum of their covalent radii plus 0.1 Å, and hollows of different stacking aren't told apart.", "search": "The learned potential PET-MAD began 18 scans and 40 guesses with the bonds half made, and refined the lowest, which it also tried at 24 other places. Another learned potential climbed from 32 copies of the lowest tops. DFT tried 3 of the lowest paths, and a lower one may exist. Moves between sites and conformers are taken to be faster than the step. One calculator jumped between all these structures, which is the likely cause of any warning on its trajectory's energy.", "known_errors": ["Against 15 barriers of small molecules on Ru, Rh, Ir and NiAl, derived from measurements (three are those of functionals that match molecular beams, one of them RPBE), the mean absolute error was 0.41 eV (46% of the mean size) in rev-vdW-DF2, 0.50 (55%) in r²SCAN+rVV10, 0.35 (39%) in optB88-vdW and 0.16 (18%) in RPBE. On average rev-vdW-DF2 put the 7 from the gas 0.56 eV (77%) too low, the 5 splittings on the surface 0.29 eV (31%) too low and the 3 recombinations 0.28 eV (22%) too high. In rev-vdW-DF2, 29 differences between them of over 0.2 eV (0.87 on average) were 58% off, and 86% had the right sign. So rev-vdW-DF2 missed our pass mark (0.2 eV and 25%, with differences under 50% off and 85% right in sign). RPBE met it. Trends between faces are barely tested. No measured case had a halogen, a precursor or a large ligand, or was on Mo or a silicide.", "A random 162 steps were searched again on PET-MAD alone, about three times as hard and from another seed. In rev-vdW-DF2 its top was over 0.1 eV lower (about 14% of a typical barrier) in 24, and that much higher in 11. Only 10 of the lower ones were converged saddles that lead to the products, and those were at most 0.5 eV lower.", "As a test of the program alone, VASP made r²SCAN+rVV10 single points on the same structures for 1099 steps of smaller fragments without spin. Its barriers differed from our DFT code's by a mean 0.004 eV (0.6% of their mean size), and by at most 0.03."], "outcome": "The top is a saddle that was converged on DFT's forces, with a negative curvature along its mode. DFT relaxations from its two sides gave the structures before and after it. Those could stop at 0.05 eV/Å, so either may be a shelf and no true minimum.", "top_above_the_reactants_eV": {"rev-vdW-DF2": 0.23, "r²SCAN+rVV10": 0.29, "optB88-vdW": 0.33, "RPBE": 0.29, "range": "0.10 eV, 35% of their mean size (0.10 eV without RPBE)"}, "reaction_energy_eV": {"rev-vdW-DF2": -0.55, "r²SCAN+rVV10": -0.6, "optB88-vdW": -0.4, "RPBE": -0.41, "range": "0.20 eV, 41% of their mean size (0.20 eV without RPBE)", "signs": "agree"}, "rates": {"about": "By transition-state theory, at kT/h over the highest in free energy of the top and the two sides, with no tunnelling, diffusion or count of equivalent paths. Where two fragments meet, a constant is per site, and is to be multiplied by both coverages. The adsorbate's atoms vibrate harmonically on a rigid slab, with imaginary modes and those under 50 cm⁻¹ raised to that, which understates the entropy of what is loosely bound.", "°C": [200, 300, 400], "forward": {"rev-vdW-DF2_zero_point_change_to_the_top_eV": -0.03, "rev-vdW-DF2_prefactor_over_the_top_at_300_°C_per_s": "2.0e+12", "log10_rate_constant_per_s": {"rev-vdW-DF2": [10.1, 10.5, 10.8], "r²SCAN+rVV10": [9.4, 10.0, 10.3], "optB88-vdW": [9.0, 9.6, 10.0], "RPBE": [9.4, 10.0, 10.3], "range": [1.1, 0.9, 0.8], "range_without_RPBE": [1.1, 0.9, 0.8]}}, "backward": {"rev-vdW-DF2_zero_point_change_to_the_top_eV": 0.01, "rev-vdW-DF2_prefactor_over_the_top_at_300_°C_per_s": "4.6e+12", "log10_rate_constant_per_s": {"rev-vdW-DF2": [4.2, 5.7, 6.7], "r²SCAN+rVV10": [3.1, 4.8, 5.9], "optB88-vdW": [4.7, 6.1, 7.1], "RPBE": [5.1, 6.4, 7.4], "range": [2.0, 1.6, 1.5], "range_without_RPBE": [1.6, 1.3, 1.2]}}}, "in_rev-vdW-DF2": {"apart": {"SiHCl2*": "Si to 1 Si and 1 Ta; H to 1 Ta", "Cl*": "Cl to 1 Si and 1 Ta", "SiHCl*": "Si to 2 Si and 2 Ta; H to 1 Ta"}, "along_the_path": {"before": {"eV_against_the_top_on_the_structures_mesh": -0.16, "parting_Si2–Cl4_Å": 2.13, "bonded": "Si to 1 Si and 2 Ta; H to 1 Ta"}, "top": {"eV_against_the_top_on_the_structures_mesh": 0.0, "parting_Si2–Cl4_Å": 2.4, "bonded": "Si to 1 Si and 2 Ta; H to 1 Ta; Cl to 1 Si"}, "after": {"eV_against_the_top_on_the_structures_mesh": -0.52, "parting_Si2–Cl4_Å": 3.81, "bonded": "Si to 1 Si and 2 Ta; H to 1 Ta; Cl to 1 Si and 1 Ta"}}, "at_the_top": {"bonds_to_the_slab_Å": {"Si2–Ta(s)": [2.52, 2.85], "Si2–Si(s)": [2.6], "H3–Ta(s)": [1.98], "Cl4–Si(s)": [2.4]}, "own_bonds_Å": {"Cl1–Si2": 2.08, "Si2–H3": 1.62, "Si2–Cl4": 2.4}, "bader_charge_e": -0.7, "bader_charges_e": {"Cl1": -0.71, "Si2": 1.29, "H3": -0.62, "Cl4": -0.66}, "work_function_eV": {"clean": 4.94, "with_it": 4.98}, "d_band_centre_of_the_bonded_atoms_when_clean_eV": 0.62, "largest_move_of_a_slab_atom_Å": 0.17, "wavenumbers_cm-1": "74i 65 71 119 143 177 228 280 506 524 1262 1439", "structure_Å": "Cl1 0.00 0.00 3.01; Si2 -0.67 -0.57 1.12; H3 -0.11 -2.09 1.17; Cl4 -2.88 -1.09 1.91; Ta(s) -0.83 0.44 -1.18; Ta(s) 0.51 -2.45 -0.67; Si(s) 1.62 -0.03 -0.01; Si(s) -3.20 -0.62 -0.43"}}, "run_times": ["a search for a fragment's poses with the learned potential PET-MAD (91 atoms): 529 s on 16 vCPUs (AMD EPYC).", "a search for a step's saddles with the learned potential PET-MAD (91 atoms): 511 s on 16 vCPUs (AMD EPYC).", "rev-vdW-DF2 search for a saddle and its ends in our DFT code, with the learned potential PET-MAD choosing the steps (91 atoms): 1,189 s on 16 vCPUs (AMD EPYC).", "rev-vdW-DF2 relaxation of a slab in our DFT code (87 atoms): 36 s on 16 vCPUs (AMD EPYC).", "rev-vdW-DF2 single point on a slab in our DFT code, with a search for lower electronic states, 3 runs (87 to 91 atoms): 24 to 444 s each on 16 vCPUs (AMD EPYC).", "r²SCAN+rVV10 single point on a slab in our DFT code, with a search for lower electronic states, 2 runs (87 to 91 atoms): 135 to 280 s each on 16 vCPUs (AMD EPYC).", "optB88-vdW single point on a slab in our DFT code, with a search for lower electronic states, 2 runs (87 to 91 atoms): 43 to 90 s each on 16 vCPUs (AMD EPYC).", "RPBE single point on a slab in our DFT code, with a search for lower electronic states, 2 runs (87 to 91 atoms): 48 to 71 s each on 16 vCPUs (AMD EPYC).", "searches for saddles and their ends with a learned potential, and not DFT (91 atoms): 17 s on one shared H100.", "rev-vdW-DF2 force constants of an adsorbate by finite differences in our DFT code (91 atoms): 571 s on 16 vCPUs (AMD EPYC)."]}